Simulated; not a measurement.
{"formula": "Fr2RbScBr6", "space_group": "Fm-3m", "property": "electric field gradients and quadrupole couplings", "method": {"name": "r²SCAN+rVV10", "program": "dft", "known_error": "In our tests on 74 crystals, 83 quadrupole couplings of various elements lay typically 10% from the measured ones, and within 25% four times in five, though small ones can be far off."}, "notes": ["The gradients are for atoms at rest. Vzz is the tensor's principal value of largest size. A coupling is the size of eQVzz/h, for the isotope's tabulated quadrupole moment Q (Stone, IAEA, INDC(NDS)-0833, 2021).", "The values leave out spin–orbit coupling.", "The remaining notes are on the crystal's structure and ground state.", "Nearly all the compounds of Fr from which the hull is built are copies of like elements' compounds, so a missing competing phase is likelier than usual.", "The gap of a halide in r²SCAN+rVV10 is typically 25 to 35% too narrow, by our tests."], "structure": {"cell": {"a": 11.619}, "sites": [["Fr", "8c", 0.25, 0.25, 0.25], ["Rb", "4a", 0, 0, 0], ["Sc", "4b", 0.5, 0.5, 0.5], ["Br", "24e", 0.2734, 0, 0]], "relaxed_in": "r²SCAN+rVV10", "starting_structure": "a guess, made by putting other elements into another crystal's structure, with its cell estimated from like compounds, by learned potentials and a fit to DFT's volumes"}, "values": {"sites": {"Fr": {"Vzz_1e21_V_per_m2": 0.0}, "Rb": {"Vzz_1e21_V_per_m2": 0.0}, "Sc": {"Vzz_1e21_V_per_m2": 0.0}, "Br": {"Vzz_1e21_V_per_m2": 9.79, "asymmetry": 0.0, "Vzz_axis": "along ⟨100⟩ (towards a neighbouring Sc)", "isotope": "79Br", "quadrupole_coupling_size_MHz": 73.1, "highest_NQR_line_MHz": 36.5}}}, "ground_state": {"method": "r²SCAN+rVV10", "program": "dft", "energy_above_hull_meV_per_atom": 24, "magnetic_order": "none"}, "notes_on_the_results": {"notes": ["Among the atoms of Br, Vzz lies along 3 different directions.", "By Löwdin's projections, Br's p orbital along the axis of Vzz holds 1.79 electrons, and the two across it 1.91 each on average. These counts move charge from anions to cations, so they compare only between sites with like neighbours, and to about 0.03 electron. In our tests an imbalance of under 0.2 electron followed the gradient poorly."]}, "run_times": {"this_property": ["r²SCAN+rVV10 single point with electric field gradients (10 atoms, 5×5×5 k-mesh): 28 s on 4 vCPUs (Intel Xeon).", "r²SCAN+rVV10 single point (10 atoms, 5×5×5 k-mesh): 29 s on 4 vCPUs (Intel Xeon).", "Together these used 3.8 vCPU-minutes."]}}